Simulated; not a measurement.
{"step": "CH3CHC(O)CHCHCHC* + O* → CH3CHC(O)CCHCHC* + OH*", "face": "Ir(111)", "about": "Part of a network of reactions for the thermal atomic layer deposition of Ir on itself. The slab was cut from the crystal at rev-vdW-DF2's lattice (a = 3.859 Å), and is 11.1 Å thick, with its lowest 67% of atoms held. In rev-vdW-DF2's tests of this slab with Cl, CO and an adatom, a finer k-mesh than the energies' moved an energy of adsorption by up to 0.02 eV (1.0%), a wider cell (where the site was the same) by 0.05 eV (2.3%), and more held layers by 0.06 eV (2.9%), where the percentages are of those energies' mean size.", "method": "Plane-wave PAW DFT in our DFT code. rev-vdW-DF2 made the structures and vibrations, from starts that learned potentials proposed, and r²SCAN+rVV10, optB88-vdW and RPBE are single points on those structures. optB88-vdW is close kin to rev-vdW-DF2, so their agreement shows little, and RPBE has no dispersion, so it binds large fragments too weakly. A star marks what is adsorbed. Each fragment is alone in its cell on a clean face, where a film that grows is crowded and rough. Energies are electronic, with no zero-point energy unless they say so. The slab is Ir96, with its lowest 64 atoms held, in a cell of 1.03 nm² by 27.5 Å, with a dipole correction. Its k-mesh is 2×2 shifted for structures and 3×3 shifted for energies, which are extrapolated from a Gaussian smearing of 0.2 eV. Each energy had a search for lower electronic states. rev-vdW-DF2's also tested for a magnet, and the other methods have spin only where it found one. Wavenumbers are with the slab held still, so by the reduced mass the stretch of a bond to one of its atoms is too low, by up to about half where that atom is much the lighter. Reactants and products are each at their lowest found, and apart, from runs that aren't among those timed here. Atoms count as bonded within 1.22 times the sum of their covalent radii plus 0.1 Å, and hollows of different stacking aren't told apart.", "search": "The learned potential PET-MAD began 18 scans and 40 guesses with the bonds half made, and refined the lowest, which it also tried at 24 other places. Another learned potential climbed from 32 copies of the lowest tops. DFT tried 4 of the lowest paths, and a lower one may exist. Moves between sites and conformers are taken to be faster than the step. One calculator jumped between all these structures, which is the likely cause of any warning on its trajectory's energy.", "known_errors": ["Against 15 barriers of small molecules on Ru, Rh, Ir and NiAl, derived from measurements (three are those of functionals that match molecular beams, one of them RPBE), the mean absolute error was 0.41 eV (46% of the mean size) in rev-vdW-DF2, 0.50 (55%) in r²SCAN+rVV10, 0.35 (39%) in optB88-vdW and 0.16 (18%) in RPBE. On average rev-vdW-DF2 put the 7 from the gas 0.56 eV (77%) too low, the 5 splittings on the surface 0.29 eV (31%) too low and the 3 recombinations 0.28 eV (22%) too high. In rev-vdW-DF2, 29 differences between them of over 0.2 eV (0.87 on average) were 58% off, and 86% had the right sign. So rev-vdW-DF2 missed our pass mark (0.2 eV and 25%, with differences under 50% off and 85% right in sign). RPBE met it. Trends between faces are barely tested. No measured case had a halogen, a precursor or a large ligand, or was on Mo or a silicide.", "A random 162 steps were searched again on PET-MAD alone, about three times as hard and from another seed. In rev-vdW-DF2 its top was over 0.1 eV lower (about 14% of a typical barrier) in 24, and that much higher in 11. Only 10 of the lower ones were converged saddles that lead to the products, and those were at most 0.5 eV lower.", "As a test of the program alone, VASP made r²SCAN+rVV10 single points on the same structures for 1099 steps of smaller fragments without spin. Its barriers differed from our DFT code's by a mean 0.004 eV (0.6% of their mean size), and by at most 0.03."], "outcome": "The top is a saddle that was converged on DFT's forces, with a negative curvature along its mode. DFT relaxations from its two sides gave the structures before and after it. Those could stop at 0.05 eV/Å, so either may be a shelf and no true minimum.", "top_above_the_reactants_eV": {"rev-vdW-DF2": 1.22, "r²SCAN+rVV10": 1.4, "optB88-vdW": 1.2, "RPBE": 1.16, "range": "0.24 eV, 19% of their mean size (0.20 eV without RPBE)"}, "reaction_energy_eV": {"rev-vdW-DF2": 0.48, "r²SCAN+rVV10": 0.53, "optB88-vdW": 0.44, "RPBE": 0.32, "range": "0.21 eV, 47% of their mean size (0.09 eV without RPBE)", "signs": "agree"}, "rates": {"about": "By transition-state theory, at kT/h over the highest in free energy of the top and the two sides, with no tunnelling, diffusion or count of equivalent paths. Where two fragments meet, a constant is per site, and is to be multiplied by both coverages. The adsorbate's atoms vibrate harmonically on a rigid slab, with imaginary modes and those under 50 cm⁻¹ raised to that, which understates the entropy of what is loosely bound.", "°C": [200, 300, 400], "forward": {"rev-vdW-DF2_zero_point_change_to_the_top_eV": -0.17, "rev-vdW-DF2_prefactor_over_the_top_at_300_°C_per_s": "1.2e+13", "log10_rate_constant_per_s": {"rev-vdW-DF2": [1.9, 3.9, 5.3], "r²SCAN+rVV10": [-0.1, 2.2, 3.9], "optB88-vdW": [2.1, 4.1, 5.5], "RPBE": [2.5, 4.4, 5.7], "range": [2.6, 2.2, 1.8], "range_without_RPBE": [2.2, 1.9, 1.6]}}, "backward": {"rev-vdW-DF2_zero_point_change_to_the_top_eV": -0.14, "rev-vdW-DF2_prefactor_over_the_top_at_300_°C_per_s": "4.4e+12", "log10_rate_constant_per_s": {"rev-vdW-DF2": [6.3, 7.4, 8.2], "r²SCAN+rVV10": [4.7, 6.1, 7.1], "optB88-vdW": [6.1, 7.3, 8.1], "RPBE": [5.2, 6.5, 7.4], "range": [1.6, 1.3, 1.1], "range_without_RPBE": [1.6, 1.3, 1.1]}}}, "in_rev-vdW-DF2": {"apart": {"CH3CHC(O)CHCHCHC*": "C to 3 Ir; C to 1 Ir (×4); O to 1 Ir", "O*": "O to 3 Ir", "CH3CHC(O)CCHCHC*": "C to 3 Ir; C to 1 Ir (×3); O to 1 Ir", "OH*": "O to 2 Ir"}, "along_the_path": {"before": {"eV_against_the_top_on_the_structures_mesh": -0.95, "parting_C6–H7_Å": 1.1, "forming_H7–O16_Å": 2.55, "bonded": "C to 3 Ir; C to 1 Ir (×2); O to 1 Ir; O to 3 Ir"}, "top": {"eV_against_the_top_on_the_structures_mesh": 0.0, "parting_C6–H7_Å": 1.38, "forming_H7–O16_Å": 1.25, "bonded": "C to 3 Ir; C to 1 Ir (×2); O to 1 Ir; O to 2 Ir"}, "after": {"eV_against_the_top_on_the_structures_mesh": -0.61, "parting_C6–H7_Å": 2.09, "forming_H7–O16_Å": 0.99, "bonded": "C to 3 Ir; C to 1 Ir (×3); O to 1 Ir; O to 2 Ir"}}, "at_the_top": {"bonds_to_the_slab_Å": {"C1–Ir(s)": [2.02, 2.03, 2.03], "C6–Ir(s)": [2.06], "O9–Ir(s)": [2.07], "C10–Ir(s)": [2.17], "O16–Ir(s)": [2.06, 2.08]}, "own_bonds_Å": {"C1–C2": 1.44, "C2–C4": 1.38, "C4–C6": 1.45, "C6–H7": 1.38, "C6–C8": 1.47, "C8–O9": 1.31, "C8–C10": 1.48, "C10–C12": 1.51, "H7–O16": 1.25}, "bader_charge_e": -1.31, "bader_charges_e": {"C1": -0.38, "C2": 0.0, "C4": -0.0, "C6": -0.26, "C8": 0.67, "O9": -1.03, "C10": -0.09, "C12": 0.03, "O16": -0.83}, "work_function_eV": {"clean": 5.75, "with_it": 4.89}, "d_band_centre_of_the_bonded_atoms_when_clean_eV": -2.13, "largest_move_of_a_slab_atom_Å": 0.13, "wavenumbers_cm-1": "1428i 95 110 153 193 219 246 274 283 337 361 368 385 421 424 449 464 509 557 621 652 715 749 816 906 909 974 1011 1020 1069 1127 1160 1189 1198 1244 1298 1329 1347 1365 1394 1419 1440 2881 2937 2988 2996 3014 3048", "structure_Å": "C1 0.00 0.00 1.27; C2 -0.03 -0.48 2.62; H3 -0.09 0.27 3.43; C4 0.08 -1.81 2.96; H5 0.15 -2.03 4.03; C6 0.12 -2.97 2.09; H7 -1.06 -3.69 2.07; C8 1.31 -3.84 2.16; O9 1.22 -5.14 2.09; C10 2.65 -3.22 2.28; H11 2.59 -2.19 2.63; C12 3.72 -4.03 2.97; H13 3.49 -4.15 4.04; H14 3.80 -5.05 2.54; H15 4.70 -3.54 2.87; O16 -2.08 -4.28 1.65; Ir(s) -1.43 -0.70 0.02; Ir(s) 1.45 -0.69 0.02; Ir(s) -0.01 1.68 0.13; Ir(s) 0.06 -2.98 0.03; Ir(s) 1.35 -5.45 0.05; Ir(s) 2.80 -3.04 0.12; Ir(s) -1.43 -5.43 0.06; Ir(s) -2.74 -3.09 0.08"}}, "run_times": ["a search for a fragment's poses with the learned potential PET-MAD (111 atoms): 1,036 s on 16 vCPUs (AMD EPYC).", "a search for a step's saddles with the learned potential PET-MAD (112 atoms): 1,965 s on 16 vCPUs (AMD EPYC).", "rev-vdW-DF2 search for a saddle and its ends in our DFT code, with the learned potential PET-MAD choosing the steps, 2 runs (112 atoms): 720 to 1,667 s each on 16 vCPUs (AMD EPYC).", "rev-vdW-DF2 relaxation of a slab in our DFT code (96 atoms): 58 s on 16 vCPUs (AMD EPYC).", "rev-vdW-DF2 single point on a slab in our DFT code, with a search for lower electronic states, 3 runs (96 to 112 atoms): 30 to 890 s each on 16 vCPUs (AMD EPYC).", "r²SCAN+rVV10 single point on a slab in our DFT code, with a search for lower electronic states, 2 runs (96 to 112 atoms): 206 to 344 s each on 16 vCPUs (AMD EPYC).", "optB88-vdW single point on a slab in our DFT code, with a search for lower electronic states, 2 runs (96 to 112 atoms): 52 to 139 s each on 16 vCPUs (AMD EPYC).", "RPBE single point on a slab in our DFT code, with a search for lower electronic states, 2 runs (96 to 112 atoms): 39 to 111 s each on 16 vCPUs (AMD EPYC).", "searches for saddles and their ends with a learned potential, and not DFT (112 atoms): 19 s on one shared H100.", "rev-vdW-DF2 force constants of an adsorbate by finite differences in our DFT code, 3 runs (112 atoms): 1,104 to 1,316 s each on 16 vCPUs (AMD EPYC)."]}